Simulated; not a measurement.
{"property": "capture of carriers at a defect's level", "host": "α-quartz SiO₂", "formula": "SiO2", "space_group": "P3_221", "defect": "P on a site of Si next to Zr on a site of Si", "symbol": "P_Si–Zr_Si", "level": "(+1/0)", "series": ["Capture at the levels of P_Si–Zr_Si in α-quartz SiO₂", "Capture at the (+1/0) level of P_Si in α-quartz SiO₂, alone and with a neighbouring defect", "Capture at the (+1/0) level of Zr_Si in α-quartz SiO₂, alone and with a neighbouring defect"], "method": "Every value is calculated by DFT, and not measured, in our plane-wave PAW DFT code. Each is under its method's name: the screened hybrid HSE06; DD-r²SCAN, which is r²SCAN with a share of 1/ε∞ = 0.417 of unscreened exact exchange; the middle-range hybrid HISS; or plain r²SCAN, whose gap is too narrow. The cell has 144 sites, on r²SCAN's lattice, with one mean-value k-point and smooth cutoffs centred on 510 eV (HSE06 and HISS) and 540 eV (DD-r²SCAN and r²SCAN). Each charge's start came from a search of many sites, shapes and spins in r²SCAN and HSE06, on an earlier build. HSE06 relaxed those starts. To find two states that a downhill path joins, one charge's structure is then given the other charge and relaxed. Each method relaxed both states at those spins, and followed each along the line through the minima, with closed shells kept unpolarised. Lower electronic states were searched for at both minima's structures, and not at the other points. The points take a looser SCF tolerance than the default, which moved a test's energy by under 0.2 meV. Where the carrier leaves its orbital on the defect, the difference of the two curves is extended as a straight line. Levels have Kumagai and Oba's correction (Phys. Rev. B 89, 195205), and count from that method's own band edges. The ions beyond the cell are added, as a second vibration that a point charge displaces, to the relaxation energies, Huang–Rhys factors, light, barriers and cross-sections. Cross-sections follow Alkauskas, Yan and Van de Walle (Phys. Rev. B 90, 075202), on each method's anharmonic curves. All take HSE06's electron–phonon coupling with the bands within 26 meV of the edge, uncorrected for the cell's charge, and a point charge's Sommerfeld factor at HSE06's harmonic mean mass. That analysis is by our own code. There is no spin–orbit coupling, dispersion term, vibrational entropy or narrowing of the gap by vibrations.", "lab_check": {"result": "This kind missed most of the marks that were set before it was compared with measurements. Only its levels passed. The figures are HSE06's, mostly for Si, Ge and GaN, and no gate oxide or silicon nitride was checked.", "levels": "Passed in HSE06 and DD-r²SCAN, and missed in the other two. 55 of 57 were found, and missed by 0.13 eV on average (10% of the gap), and by up to 0.67. DD-r²SCAN's missed by 0.13, HISS's by 0.18 and r²SCAN's by 0.28. Differences within a host missed by 0.14 eV, which is 90% of their mean size, though those over 0.2 eV had the right sign in 93% of pairs. The only three in oxides (Ga₂O₃ and ZnO) were all about 0.4 eV too shallow (34 to 71% of their depth). HSE06's gaps of GaN and AlN are 8% too narrow, and the other hybrids' 5 to 16% too wide. Oxides' gaps may be further off.", "relaxation_energies": "Missed. 20 were too large by 0.17 eV on average (53% of the measured mean), as an offset and not a factor, and the other hybrids' were larger still. In GaN about 0.07 eV of that comes from how the measured ones are defined. Changes within a host were good to 28%, and those over 0.1 eV had the right sign in 96% of pairs. Ten phonon energies were 37% too low, largely as they leave out the ions beyond the cell.", "light": "Missed. All 16 energies were too low, by 0.45 eV on average (17%; DD-r²SCAN's missed by 12% and HISS's by 11%) and by up to 1.3 in ZnO, though changes over 0.2 eV within a host all had the right sign. Ten widths in GaN were within 11% on average, but their order was unreliable.", "cross_sections": "Missed badly. 30 of 44 got a value. The 16 that release under three times their relaxation energy were off by a median factor of 10, and by up to 10⁵. The other 14 were off by a median factor of about 6,000, and by up to 10¹⁰ or more, nearly all too low, as were all 7 at attractive centres.", "barriers": "Missed. The cross-sections' own had a value for only 11, which missed by 0.02 eV on average, or as much as their size. Of the 16 classical barriers on the curves, 8 were under 0.1 eV, and the rest were 0.12 to 2.3 eV. So a high barrier or a small cross-section here doesn't show that the real capture is slow."}, "known_error": "A random sample, of 69 levels of 25 defects, was repeated in HSE06 in a cell about twice as large, at one k-point. In gaps over 2 eV the levels moved by 0.3% of the gap on average, the relaxation energies by 1.5% of their mean and the barriers by 5% of theirs. In narrower gaps those were 1.3%, 7% and 27%, the last mostly in a few cases. Cross-sections typically moved under twofold, but at worst by over 10⁵ (in Ge). By the later, fuller set of those repeats, about one in nine distances between the minima, and one in seven Huang–Rhys factors, moved by 10% or more. Searching 26 crossings in all coordinates changed their barriers by about 20% of their mean, and lowered 5 by over 0.1 eV. In a small cell, VASP's HSE06 repeated 172 sums of the two relaxation energies to 0.3% of their mean in the wider gaps, and to 0.5% in the narrower. In one more it ended in another electronic state, and was 55% higher. A barrier that rests on an extended curve is rough. Searching 61 defects again, with three times the random moves, found a lower state at 7 of their 183 stable charges (4%).", "definitions": "Q is the mass-weighted distance along the straight line from the higher charge's minimum (x = 0) to the lower's (x = 1). A charge's relaxation energy is its energy at the other's structure above its own minimum. Its phonon energy is from the cell's curvature along Q about that minimum, and its Huang–Rhys factor counts the phonons in its relaxation. A barrier on the curves is the least classical energy at which the two states meet, with the carrier at its band's edge. Tunnelling or a crossing off the line can make a real activation energy far lower, and a repulsive centre's field adds to it. Marcus's is (released − λ)²/4λ, for the mean relaxation energy λ, where the two are within twofold. A capture is inverted if it releases more than the final charge's relaxation energy. Light's energies are vertical ones, between the level and that band's edge. They're given where they lie in the gap and both charges keep the carrier on the defect, and don't show that it glows. A width is at half height, for a Gaussian. It takes one vibration along the line for all those in the cell, and so is narrower than they would give wherever soft and stiff ones both take part. A cross-section is for direct capture by many phonons alone, into one final structure, and is the coefficient over √(3kT/m), with the density-of-states mass. It leaves out capture through excited or hydrogen-like states, other vibrations, Auger capture and light, so a real one can be far larger. The carrier is taken to be in its band, though many oxides trap holes by themselves. A host's atom between the sites, with an empty site beside it, has sometimes just swung aside by about 1 Å, with its bonds whole. A small v is a vacancy.", "notes_with_values_in_HSE06_unless_they_name_another_method": ["Some of these results are doubtful; see the notes after them."], "band_gap_eV": {"HSE06": 7.82, "DD-r²SCAN": 10.58, "HISS": 8.97, "r²SCAN": 6.61}, "level_above_valence_band_eV": {"HSE06": 6.3, "DD-r²SCAN": 8.1, "HISS": 7.14, "r²SCAN": 5.26}, "distance_between_the_minima_u½Å": {"HSE06": 7.25, "DD-r²SCAN": 7.6, "HISS": 7.66, "r²SCAN": 7.34}, "longest_move_of_an_atom_Å": {"HSE06": 0.75, "DD-r²SCAN": 0.78, "HISS": 0.77, "r²SCAN": 0.75}, "part_of_each_relaxation_energy_from_ions_beyond_the_cell_eV": 0.33, "states": [{"charge": 1, "net_spin_μB": 0, "structure_in_HSE06": "One P lies on a 4-fold site of Si, with 4 O at 1.51 to 1.53 Å. One Zr lies on a 4-fold site of Si, with 4 O at 1.90 to 2.01 Å. Those two atoms are 3.32 Å apart.", "relaxation_energy_eV": {"HSE06": 3.97, "DD-r²SCAN": 4.32, "HISS": 4.28, "r²SCAN": 3.82}, "phonon_energy_meV": {"HSE06": 27, "DD-r²SCAN": 27, "HISS": 27, "r²SCAN": 27}, "Huang_Rhys_factor": {"HSE06": 140.0, "DD-r²SCAN": 150.0, "HISS": 150.0, "r²SCAN": 130.0}}, {"charge": 0, "net_spin_μB": 1, "structure_in_HSE06": "One P lies 0.45 Å from a 4-fold site of Si, with 4 O at 1.57 to 1.73 Å. One Zr lies 0.33 Å from a 4-fold site of Si, with 5 O at 1.92 to 2.75 Å. Those two atoms are 3.15 Å apart.", "relaxation_is_a_rough_one_from_an_extended_curve_in": "HSE06 and r²SCAN", "relaxation_energy_eV": {"HSE06": 4.31, "DD-r²SCAN": 1.59, "HISS": 1.56, "r²SCAN": 4.04}, "phonon_energy_meV": {"HSE06": 29, "DD-r²SCAN": 29, "HISS": 28, "r²SCAN": 28}, "Huang_Rhys_factor": {"HSE06": 140.0, "DD-r²SCAN": 47.0, "HISS": 46.0, "r²SCAN": 140.0}}], "electron_capture": {"reaction": "P_Si–Zr_Si(+1) + e⁻ → P_Si–Zr_Si(0)", "centre": "attractive", "energy_released_eV": {"HSE06": 1.52, "DD-r²SCAN": 2.48, "HISS": 1.83, "r²SCAN": 1.35}, "barrier_rests_on_an_extended_curve_in": "HSE06, DD-r²SCAN, HISS and r²SCAN", "Marcus's_barrier_eV": {"HSE06": 0.41, "r²SCAN": 0.42}, "emitted_light_eV": {"DD-r²SCAN": 0.89, "HISS": 0.27}, "absorbed_light_that_frees_the_carrier_eV": {"HSE06": 5.49, "DD-r²SCAN": 6.79, "HISS": 6.11, "r²SCAN": 5.16}, "doubts_on_the_cross_section": "An attractive centre often captures much faster through its hydrogen-like states.", "direct_multiphonon_cross_section_at_300_K_cm²": {"HSE06": 3.1e-20, "DD-r²SCAN": 2.7e-16, "HISS": 7.5e-19, "r²SCAN": 1.9e-20}, "its_range_among_the_hybrids_in_decades": 3.9, "in_HSE06": {"coupling_eV_per_u½Å": 0.055, "coupling_taken_at": "P_Si–Zr_Si(0)", "Sommerfeld_factor_at_300_K": 25.0, "coefficient_at_300_K_cm³_per_s": 5.2e-13, "cross_section_cm²": {"150 K": "under 1e-24", "450 K": 4.2e-18}, "its_activation_energy_near_300_K_eV": 0.37}}, "hole_capture": {"reaction": "P_Si–Zr_Si(0) + h⁺ → P_Si–Zr_Si(+1)", "centre": "neutral", "energy_released_eV": {"HSE06": 6.3, "DD-r²SCAN": 8.1, "HISS": 7.14, "r²SCAN": 5.26}, "Marcus's_barrier_eV": {"HSE06": 0.28, "r²SCAN": 0.11}, "emitted_light_eV": {"HSE06": 2.33, "DD-r²SCAN": 3.79, "HISS": 2.87, "r²SCAN": 1.44}, "its_width_at_0_K_eV": {"HSE06": 0.74, "DD-r²SCAN": 0.77, "HISS": 0.77, "r²SCAN": 0.71}, "absorbed_light_that_frees_the_carrier_eV": {"DD-r²SCAN": 9.7, "HISS": 8.71}, "direct_multiphonon_cross_section_at_300_K_cm²": {"HSE06": 5.9e-23, "DD-r²SCAN": "under 1e-24", "HISS": "under 1e-24", "r²SCAN": 2.1e-19}, "in_HSE06": {"coupling_eV_per_u½Å": 0.0087, "coupling_taken_at": "P_Si–Zr_Si(0)", "Sommerfeld_factor_at_300_K": 1.0, "coefficient_at_300_K_cm³_per_s": 3.4e-16, "cross_section_cm²": {"150 K": 4.2e-24, "450 K": 6.4e-22}, "its_activation_energy_near_300_K_eV": 0.14}}, "agreement_between_methods": {"the_level_lies": {"in the gap's upper half": "HSE06, DD-r²SCAN, HISS and r²SCAN"}, "the_lower_barrier_on_the_curves_is": {"the electron's": "HSE06, DD-r²SCAN and HISS", "the hole's": "r²SCAN"}, "the_electron's_capture_is": {"not inverted": "HSE06 and r²SCAN", "inverted": "DD-r²SCAN and HISS"}, "the_hole's_capture_is": {"inverted": "HSE06, DD-r²SCAN, HISS and r²SCAN"}, "range_of_λ_among_the_hybrids_as_percent_of_its_mean": 36}, "atoms_in_HSE06": {"orbital_that_takes_the_carrier": "By Löwdin's projections at x = 0.57 and one k-point, which can make like atoms differ, it has 49% on P1 (mostly p), 13% on O3 (mostly p) and 12% on O4 (mostly p), and 1% on the half of the atoms that is furthest from the defect.", "bonds_and_near_distances_that_change_most_Å_from_+1_to_0": ["O3–Zr1 3.644 → 2.748", "O3–P1 1.528 → 1.734", "P1–O4 1.530 → 1.641", "O2–P1 1.527 → 1.594", "O1–P1 1.507 → 1.568", "Si1–O4 1.684 → 1.625"], "columns": "atom | place at x = 0, in Å from the defect's middle | move to x = 1, in Å | moments at x = 0 and 1, in μB | Bader charges likewise", "nearest_atoms": ["P1 | -0.47 1.25 0.98 | 0.06 0.21 -0.06 | 0.00 0.52 | 3.95 3.08", "Zr1 | 0.47 -1.25 -0.98 | 0.01 0.21 0.21 | 0.00 0.01 | 2.72 2.72", "O1 | -0.59 0.20 -0.09 | -0.07 0.34 -0.23 | 0.00 0.02 | -1.52 -1.48", "O2 | -1.33 0.84 2.17 | 0.07 -0.04 -0.07 | 0.00 0.04 | -1.63 -1.63", "O3 | 0.96 1.38 1.49 | 0.12 -0.72 -0.19 | 0.00 0.17 | -1.63 -1.58", "O4 | -0.91 2.58 0.37 | -0.52 0.07 0.08 | 0.00 0.14 | -1.63 -1.60", "O5 | -0.63 -2.62 -1.71 | 0.09 0.20 0.06 | 0.00 0.00 | -1.47 -1.50", "O6 | 1.61 -0.56 -2.35 | 0.04 0.02 0.14 | 0.00 0.00 | -1.48 -1.48", "O7 | 1.64 -1.92 0.38 | -0.01 -0.03 0.10 | 0.00 0.00 | -1.47 -1.50", "Si1 | -1.85 3.08 -0.94 | -0.18 0.06 -0.05 | 0.00 0.02 | 3.35 3.34"]}, "curves_in_HSE06": {"columns": "x | Q in u½Å | the cell's energy in eV above its own minimum, of P_Si–Zr_Si(+1) | of P_Si–Zr_Si(0). Brackets mark a point that the curve leaves out, as one charge's electrons are changing their state there or before it, and a dash one that wasn't obtained.", "points": ["-0.67 | -4.85 | 2.605 | (3.223)", "-0.50 | -3.65 | 1.415 | (2.230)", "-0.34 | -2.48 | 0.622 | (1.599)", "-0.18 | -1.30 | 0.162 | (1.263)", "0.00 | 0.00 | 0.000 | (1.190)", "0.14 | 1.04 | 0.090 | (1.321)", "0.29 | 2.07 | 0.346 | (1.462)", "0.43 | 3.11 | 0.750 | (1.317)", "0.57 | 4.14 | 1.292 | 0.862", "0.71 | 5.18 | 1.963 | 0.408", "0.86 | 6.21 | 2.748 | 0.105", "1.00 | 7.25 | 3.633 | 0.000", "1.17 | 8.45 | 4.758 | 0.143", "1.34 | 9.72 | 6.024 | 0.598", "1.52 | 11.03 | 7.408 | 1.400", "1.71 | 12.41 | 8.950 | 2.605"]}, "host_crystal": {"primitive_cell_Å": ["4.9192 0.0000 0.0000", "-2.4596 4.2602 0.0000", "0.0000 0.0000 5.4160"], "supercell_matrix": [[-2, 1, 0], [-2, -3, 0], [2, 1, 2]], "nearest_image_Å": 13, "means_over_directions_in_r²SCAN": {"optical_permittivity": 2.4, "static_permittivity": 4.5, "mean_longitudinal_optical_phonon_meV": 124}, "masses_of_one_band_and_valley_in_HSE06": {"electron": {"density_of_states": 0.49, "harmonic_mean": 0.49}, "hole": {"density_of_states": 4.2, "harmonic_mean": 3.0}}}, "notes_on_the_results": {"notes_with_values_in_HSE06_unless_they_name_another_method": ["P_Si–Zr_Si(0) is never the lowest charge (a negative U), by at least 0.74 eV: +1 and -1 are equal at 5.57 eV from the valence band's edge.", "In HSE06, DD-r²SCAN, HISS and r²SCAN the carrier changes its orbital on the defect between the minima. The curves keep to one orbital, so barriers beyond that change are less sure.", "In HSE06, DD-r²SCAN, HISS and r²SCAN an atom moves by over 0.6 Å, so one straight vibration describes the change only roughly.", "A level that involves a strongly relaxed state can depend on the cell. "]}, "run_times": ["HSE06 relaxation and search for lower electronic states in our DFT code, 3 runs (144 atoms): 18 to 20 s each on one H100.", "HSE06 in our DFT code: both charges' relaxations, the points of both curves, and the searches for lower electronic states (144 atoms): 209 s on one H100.", "HSE06 relaxation of the perfect supercell, and band edges in the primitive cell, in our DFT code (144 atoms): 15 s on one H200.", "HSE06 electron–phonon couplings with the band edges in our DFT code (144 atoms): 83 s on one H100.", "DD-r²SCAN in our DFT code: both charges' relaxations, the points of both curves, and the searches for lower electronic states (144 atoms): 255 s on one H100.", "DD-r²SCAN relaxation of the perfect supercell, and band edges in the primitive cell, in our DFT code (144 atoms): 14 s on one H200.", "HISS in our DFT code: both charges' relaxations, the points of both curves, and the searches for lower electronic states (144 atoms): 244 s on one H100.", "HISS relaxation of the perfect supercell, and band edges in the primitive cell, in our DFT code (144 atoms): 24 s on one H200.", "r²SCAN in our DFT code: both charges' relaxations, the points of both curves, and the searches for lower electronic states (144 atoms): 731 s on 32 vCPUs (AMD EPYC 9755).", "r²SCAN relaxation of the perfect supercell, and band edges in the primitive cell, in our DFT code (144 atoms): 10 s on 32 vCPUs (AMD EPYC)."]}